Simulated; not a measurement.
{"formula": "La2IrS5", "space_group": "Pbam", "property": "band gap", "method": {"name": "HSE06, without phonons or spin–orbit coupling", "program": "dft", "known_error": "In our tests HSE06 left no gap in two magnets that are measured to have one of about 1 eV or more."}, "notes": ["The calculation keeps the crystal's symmetry, so it could miss a gap that needs orbitals or charges to order, or atoms to pair.", "Spin–orbit coupling, which is left out, can open a gap in a partly filled 4d or 5d shell.", "An atomic sphere holds only a third to three quarters of a 4d or 5d ion's spin."], "caution": "The crystal's structure or ground state is in some doubt; see the notes after the results.", "values": {"band_gap_eV": 0.0, "sizes_of_the_largest_moments_within_atomic_spheres_μB": {"Ir": 0.3}}, "structure": {"cell": {"a": 7.984, "b": 11.037, "c": 3.886}, "sites": [["La", "4g", 0.1027, 0.3275, 0], ["Ir", "2b", 0, 0, 0.5], ["S", "2d", 0, 0.5, 0.5], ["S", "4g", 0.1685, 0.0523, 0], ["S", "4h", 0.1171, 0.7994, 0.5]], "relaxed_in": "r²SCAN", "starting_structure": "a calculated one from the Open Quantum Materials Database"}, "ground_state": {"method": "r²SCAN", "program": "dft", "energy_above_hull_meV_per_atom": 103, "band_gap_eV": 0.0, "band_gap_with_spin_orbit_eV": 0.0, "magnetic_order": "ferromagnetic", "kind_of_order_is_decided_in_this_method": false}, "notes_on_the_results": {"notes": ["Neither spin has a gap at the Fermi level in HSE06.", "The remaining notes are on the crystal's structure and ground state.", "The magnetic order is undecided, since the lowest states are too close to rank with confidence. DFT often gives a metal weak moments that the real one lacks, so this one's may not be real.", "Spin–orbit coupling takes the ground state's density of states at the Fermi level from 0.41 to 0.60 per eV per atom. So large a change may come from a sharp peak, and is then unreliable.", "Spin–orbit coupling takes the ground state's largest spin moment from 0.29 to 0.12 μB."]}, "run_times": {"this_property": ["HSE06 single point with band energies (16 atoms, 48 k-points, bands at 3 k-points, spin-polarised): 14 min on 16 vCPUs (AMD EPYC).", "PBEsol+U single point (16 atoms, 8 k-points, spin-polarised): 17 s on 4 vCPUs (AMD EPYC).", "HSE06 single point (16 atoms, 48 k-points, spin-polarised): 9.3 min on 16 vCPUs (AMD EPYC).", "Together these used 6.2 vCPU-hours."]}}